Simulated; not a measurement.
{"film": "amorphous Ga–Zn oxide (Ga:Zn = 1:5)", "defect": "one added H", "method": "Plane-wave PAW DFT in VASP 6.6.1, with the potentials In_d, Ga_d_GW, Zn, O and H, at 450 eV, in a periodic amorphous cell of about 72 metal atoms, made self-consistent at the one k-point (¼, ¼, ¼). Each run begins with a rough one in PBEsol, which in a charged cell gives a BRMIX warning, as it starts from neutral atoms. Every run is a single point at a structure that r²SCAN relaxed in our DFT code, in a cell that a learned potential had quenched. A defect's structure is a minimum from a search about one site. It needn't be the lowest there, nor its charge the stable one. The cell has one defect for about 100 O, and a uniform background cancels any charge. Its O are matched to the perfect film's by the least movement, which also names any vacant site, and a distance from the defect is from the nearest of that site and its H. r²SCAN and LAK are meta-GGAs, and HSE06 is a screened hybrid. A quadrupole coupling, as NMR sees it, is C_Q = eQV_zz/h, where V_zz is the largest principal value in size of the electric field gradient at the nucleus, with the atoms at rest and no spin. η is that tensor's asymmetry, from 0 to 1, and near 1 the sign of C_Q means little. Q is 2.85783 for ²H, −25.58 for ¹⁷O, 772 for ¹¹⁵In, 107 for ⁷¹Ga and 122 for ⁶⁷Zn, in mb (Pyykkö, Mol. Phys. 116, 1328, 2018), the last good to 8%. The cores are frozen, so their polarisation is left out. The atoms described are any H, any hydroxyl's O, the nearest metal to any H on metal and, where electrons are trapped, the nearby metal or pair of metals whose spheres gain most s electrons in r²SCAN. Beside an H, those must also match the metals that hold the electrons in our DFT code. If that leaves no O or no metal, the most changed one is added, which is that within 4 Å whose 1s level the defect moves most, up or down. In, Ga and Zn count as bonded to O within 2.65, 2.35 and 2.5 Å, and to H within 2.45, 2.2 and 2.25, and H to O within 1.3.", "film's_making": "The film is modelled by 7 cubic, periodic and stoichiometric cells of 150 atoms, with no surface and no hydrogen of their own. A learned potential cooled each from a melt, at 30 K/ps from 1,900 to 700 K, at no pressure. Most compositions were cooled more slowly, but those like this one then tend to crystallise. 1 more of this film's cells was dropped for beginning to crystallise. r²SCAN relaxed the cells to zero pressure, though a cube keeps a shear stress of about 1 GPa, and aged them: it put a vacancy (neutral, and +2) or a proton at each O, or a hydride beside each metal atom, relaxed, undid that and relaxed again, and kept any form that was over 0.04 eV lower with no O–O or metal–metal bond. A wider search can still find lower ones. A sputtered or ALD film isn't made so, and its structure may differ.", "known_errors": "Against PySCF's r²SCAN with all electrons in 11 small molecules, the gradients at In, Ga and Zn were on average 10 to 12% too small with the usual potentials, and 2 to 4% with semicore ones, which free the next s and p shells. With either they were about 4% too small at O, and 3% too large at H. In four cells of amorphous InGaZnO₄, semicore potentials raised In's by 10%, Ga's by 9% and Zn's by 4%. No value here is corrected for that. In five defects' cells with the usual potentials, a cutoff of 600 eV or four k-points moved an element's in r²SCAN by under 1% on average. No larger cell was tried, and no second code has repeated a film.", "lab_check": "Against seven measured couplings of Zn, Ga and O in crystalline oxides and hydroxides, r²SCAN's median miss was 20%, which misses our bar of 15%, LAK's 20% and HSE06's 18%. r²SCAN's were 20 to 26% too small at three Ga, 43% at the one Zn, and up to 17% too large at three O. With semicore potentials, which we tried afterwards, its median miss was 18%. We found none at In or H, or in a film.", "series": "Quadrupole couplings: added H atoms in amorphous Ga–Zn oxide (Ga:Zn = 1:5)", "cell": {"name": "cell 1, site 76", "atoms_with_no_defect": "Ga12 Zn60 O78", "side_Å": 12.43, "film's_density_g/cm³": 5.27}, "charge": "+1", "hydrogen_is": "a hydroxyl", "atoms_within_4_Å_of_the_defect_or_described_below,_by_their_numbers_in_this_cell,_xyz_in_Å": "H 150: 0.00 0.00 0.00; O 145: 0.88 -0.37 0.30; O 76: -1.55 0.46 -0.55; Zn 47: 0.15 -2.19 0.96; Zn 56: 2.21 0.06 -1.04; Zn 55: 1.56 0.70 1.91; O 124: -1.40 -1.42 1.88; Zn 30: -1.20 2.21 -1.15; Zn 66: -2.65 -0.10 0.92; O 147: -0.06 1.75 2.25; Zn 21: 0.06 -1.80 -2.52; O 123: 0.40 -2.99 -0.90; Zn 61: -1.01 0.11 3.08; O 133: 1.74 -0.68 -2.84; Zn 45: -2.89 0.14 -1.92; O 132: -1.73 -1.26 -2.85; O 84: 2.69 1.80 -1.58; Ga 11: -1.62 2.67 1.83; O 119: 1.09 -0.31 3.50; O 104: 0.00 3.04 -2.30; O 74: -2.05 3.27 0.19; O 88: -2.79 1.34 2.31; O 140: 3.22 1.53 1.66", "about_this_form": ["The film doesn't go back once this defect is undone, so its changes include a lasting rearrangement."], "nuclei": [{"nucleus": "²H of atom 150", "is": "a hydroxyl's H", "neighbours_(and_how_many_O_each_metal_has)": "nearest O at 1.003 and 1.71 Å; its O has Zn at 1.94 Å (4 O), Zn at 2.05 Å (4 O), Zn at 2.07 Å (4 O)", "C_Q_MHz": {"r²SCAN": 0.187, "LAK": 0.186, "HSE06": 0.187}, "η": {"r²SCAN": 0.06, "LAK": 0.06, "HSE06": 0.06}}, {"nucleus": "¹⁷O of atom 145", "is": "a hydroxyl's O", "neighbours_(and_how_many_O_each_metal_has)": "Zn at 1.94 Å (4 O), Zn at 2.05 Å (4 O), Zn at 2.07 Å (4 O); H at 1.003 Å", "from_the_defect_Å": 1.0, "in_the_perfect_film": "Zn at 1.89 Å (4 O), Zn at 1.97 Å (4 O), Zn at 2.01 Å (4 O), Zn at 2.06 Å (5 O)", "moved_from_there_Å": 0.26, "in_the_perfect_film_in_r²SCAN": {"C_Q_MHz": 4.72, "η": 0.16}, "C_Q_MHz": {"r²SCAN": -4.32, "LAK": -4.61, "HSE06": -4.38}, "η": {"r²SCAN": 0.58, "LAK": 0.52, "HSE06": 0.58}}, {"nucleus": "⁶⁷Zn of atom 47", "is": "the most changed metal within 4 Å", "neighbours": "O at 1.96, 2.03, 2.04 and 2.07 Å; nearest metal Zn at 3.05 Å", "from_the_defect_Å": 2.4, "in_the_perfect_film": "O at 1.96, 2.01, 2.01 and 2.02 Å; nearest metal Zn at 2.79 Å", "moved_from_there_Å": 0.12, "in_the_perfect_film_in_r²SCAN": {"C_Q_MHz": 16.6, "η": 0.55}, "C_Q_MHz": {"r²SCAN": 18.5, "LAK": 19.0, "HSE06": 18.9}, "η": {"r²SCAN": 0.69, "LAK": 0.68, "HSE06": 0.72}}], "other_atoms_within_4_Å": {"columns": "the atom (and its neighbours), its distance from the defect in Å, C_Q in MHz in the perfect film in r²SCAN, the same here in r²SCAN, LAK and HSE06, and η here in r²SCAN", "rows": ["O 76 (Zn3, was Zn4) 1.71 -3.22 4.11 3.94 4.22 0.58", "Zn 56 (4 O) 2.45 -27.1 -18.6 -18.7 -19.2 0.86", "Zn 55 (4 O) 2.56 15.3 -22.1 -22.3 -23.2 0.52", "O 124 (Zn4) 2.74 2.09 2.42 2.28 2.52 0.85", "Zn 30 (3 O) 2.77 55.2 55.2 55.9 56.0 0.32", "Zn 66 (4 O) 2.81 -18.9 -22.4 -22.6 -23.8 0.27", "O 147 (GaZn3) 2.85 -2.04 -2.33 -2.16 -2.46 0.87", "Zn 21 (4 O, was 5 O) 3.09 -26.1 -20.7 -21.0 -21.6 0.93", "O 123 (GaZn3) 3.15 -2.31 2.03 1.98 2.07 0.29", "Zn 61 (5 O) 3.25 -18.2 -17.2 -17.6 -18.1 0.80", "O 133 (GaZn3) 3.40 3.38 1.92 1.85 1.98 0.74", "Zn 45 (4 O) 3.48 26.4 23.6 24.0 23.9 0.22", "O 132 (Zn4) 3.56 -2.51 -3.96 -3.84 -4.06 0.65", "O 84 (GaZn2) 3.60 -3.97 4.16 3.89 4.35 0.85", "Ga 11 (4 O) 3.62 17.9 18.7 18.6 19.4 0.53", "O 119 (GaZn3) 3.68 3.45 3.25 3.00 3.40 0.29", "O 104 (GaZn2) 3.81 4.69 4.34 4.10 4.48 0.07", "O 74 (GaZn2) 3.86 -2.50 -2.57 -2.41 -2.69 0.75", "O 88 (GaZn3) 3.86 2.47 2.70 2.49 2.84 0.11", "O 140 (GaZn2) 3.93 5.29 5.33 5.00 5.52 0.24"]}, "run_times": ["r²SCAN ground state, with core levels and field gradients, in VASP, 2 runs (150 to 151 atoms): 291 to 319 s each on 16 vCPUs (Intel Xeon).", "LAK ground state, with core levels and field gradients, in VASP (151 atoms): 462 s on 16 vCPUs (AMD EPYC).", "HSE06 ground state, with core levels and field gradients, in VASP (151 atoms): 3,276 s on 16 vCPUs (AMD EPYC)."]}